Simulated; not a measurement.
{"formula": "C13H16Ru", "space_group": "P-1", "property": "refractive index and optical absorption", "method": {"name": "r²SCAN+rVV10 by independent particles, moved to HSE06's gap, without excitons, local fields, phonons or spin–orbit coupling", "program": "dft", "known_error": "In our tests on three crystals of molecules or rare-gas atoms the refractive index was 6 to 9% too high, partly because their relaxed cells are denser than the measured ones."}, "notes": ["If this gap lies between the filled and the empty d levels of Ru, excitations within that shell can absorb light far below it.", "The onsets rest on HSE06's gap, which is too narrow in such crystals, and leave out excitons, which lower a real edge and so take back much of that error, or reverse it. In our two tests, that gap lay 0.3 and 0.4 eV above the measured edge of absorption.", "Coordinates of k are in the reciprocal axes of the conventional cell.", "The remaining notes are on the crystal's structure and ground state.", "In a crystal of molecules, the gap in r²SCAN+rVV10 was typically 35 to 45% narrower than by G₀W₀ in our tests."], "structure": {"cell": {"a": 7.555, "b": 8.201, "c": 8.397, "alpha": 90.34, "beta": 108.79, "gamma": 92.28}, "sites": [["Ru", "2i", 0.2287, 0.2423, 0.2642], ["C", "2i", 0.0111, 0.9415, 0.8001], ["C", "2i", 0.0099, 0.3017, 0.3773], ["C", "2i", 0.0777, 0.7893, 0.7733], ["C", "2i", 0.1453, -0.006, 0.3257], ["C", "2i", 0.164, 0.2375, 0.5034], ["C", "2i", 0.2197, 0.8351, 0.2936], ["C", "2i", 0.2262, 0.0812, 0.4797], ["C", "2i", 0.244, 0.4453, 0.1053], ["C", "2i", 0.2607, 0.3885, 0.9389], ["C", "2i", 0.3859, 0.2421, 0.9643], ["C", "2i", 0.4035, 0.4493, 0.2551], ["C", "2i", 0.4355, 0.186, 0.1449], ["C", "2i", 0.4919, 0.6946, 0.7218], ["H", "2i", 0.0379, 0.5782, 0.608], ["H", "2i", 0.0764, 0.0098, 0.9165], ["H", "2i", 0.1204, 0.3557, 0.8533], ["H", "2i", 0.1529, 0.7331, 0.3397], ["H", "2i", 0.1447, 0.5402, 0.0949], ["H", "2i", 0.1921, 0.7383, 0.8712], ["H", "2i", 0.2334, 0.3073, 0.6181], ["H", "2i", 0.1917, 0.8145, 0.1591], ["H", "2i", 0.344, 0.0315, 0.5755], ["H", "2i", 0.3162, 0.4887, 0.8797], ["H", "2i", 0.3163, 0.1416, 0.878], ["H", "2i", 0.3703, 0.8323, 0.3571], ["H", "2i", 0.3755, 0.7129, 0.6085], ["H", "2i", 0.4354, 0.545, 0.3514], ["H", "2i", 0.4857, 0.7253, 0.0656], ["H", "2i", 0.4955, 0.0663, 0.1668]], "relaxed_in": "r²SCAN+rVV10", "starting_structure": "a measured one from the Crystallography Open Database"}, "values": {"refractive_index_at_long_wavelengths": 1.9, "electronic_permittivity": 3.59, "refractive_index_at_589_nm": 1.95, "refractive_index_at_589_nm_by_polarisation": {"at 43° from c": 1.83, "at 29° from b": 1.87, "at 39° from a": 2.13}, "birefringence_at_long_wavelengths": 0.241, "birefringence_at_589_nm": 0.297, "abbe_number": 24, "onset_of_direct_absorption_at_1_per_μm_eV": 4.26, "onset_above_band_gap_eV": 0.07, "onset_of_direct_absorption_at_10_per_μm_eV": 4.64, "direct_absorption_at_589_nm_per_μm": 0, "efficiency_of_an_ideal_solar_cell_0.5_μm_thick_by_direct_absorption_percent": 0.0}, "ground_state": {"method": "r²SCAN+rVV10", "program": "dft", "energy_above_hull_meV_per_atom": 162, "magnetic_order": "none"}, "notes_on_the_results": {"notes": ["Every transition is moved up by 0.81 eV, which makes the least direct gap 4.26 eV, as in HSE06. The band gap in HSE06 is 4.20 eV, and without phonons nothing is absorbed between the two.", "The transition across r²SCAN+rVV10's least direct gap, at a point near k = (0.37, 0.06, −0.54), is weak: its Kane energy 2|p|²/m is 0.03 eV, as a mean over polarisations. The first transition at that point whose mean Kane energy is 1 eV or more lies 0.82 eV higher.", "Some polarisation reaches 1 per μm at 4.26 eV, and at 4.35 eV all of them do, a spread of 0.09 eV. The first polarisation lies at 9° from a and the last at 42° from c, 88° apart.", "Up to 11 eV, the mean ε₂, smoothed by 0.1 eV, has peaks of 5.0 at 5.1 eV, 3.3 at 6.2 eV and 4.5 at 7.6 eV."]}, "run_times": {"this_property": ["HSE06 single point with band energies (60 atoms, 12 k-points, bands at 8 k-points): 40 s on 16 vCPUs (AMD EPYC).", "r²SCAN+rVV10 single point with independent-particle optics (60 atoms, 36 k-points, 18-point k-mesh for the optics, 224 bands, k·p interpolation between the k-points): 24 s on 16 vCPUs (AMD EPYC).", "r²SCAN+rVV10 single point with independent-particle optics (60 atoms, 36 k-points, 1 k-point for the optics, 90 empty bands): 32 s on 16 vCPUs (AMD EPYC).", "Together these used 26 vCPU-minutes."]}}